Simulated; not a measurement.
{"formula": "CoO2H", "space_group": "R-3m", "property": "Seebeck coefficient against doping and temperature", "of": {"carriers": "electrons"}, "method": {"name": "Boltzmann equation at a constant relaxation time, on HSE06's bands with spin–orbit coupling, as our own script fitted them to its levels and r²SCAN's", "program": "The DFT code and BoltzTraP2 26.3.1", "known_error": "In our only tests with gaps over 1 eV in r²SCAN, on three oxides and TiCoSb, whose gaps reach 2.2 eV, it fell short of all 14 measured coefficients, typically by a third."}, "notes": ["BoltzTraP2 interpolated the bands from 327 k-points that symmetry leaves distinct, and misses further points near the edges by about 1 meV.", "Each mass is that of one parabolic band with as many electrons and the same conductivity or Seebeck coefficient.", "The values without an axis are for grains of all orientations side by side.", "While one sign of carrier conducts, the coefficient depends on how the relaxation time changes with energy, and not on its length. The second set of values has scattering in proportion to the density of states, which in doped crystals missed measurements by more, nearly always falling short, and sometimes had the wrong sign.", "Doping only moves the Fermi level in the static crystal's bands, which is crude at 10²¹ per cm³. Phonon drag and polarons are left out, and whether the crystal can be so doped or so heated isn't calculated.", "The remaining notes are on the crystal's structure and ground state.", "A real form can lie above another if it is made at high pressure or temperature. DFT can also misrank two forms, as r²SCAN puts rutile above anatase, and hcp Co above bcc.", "In a compound of low-spin Fe, Co or Ni without moments, the gap in r²SCAN+U can be too wide as well as too narrow."], "caution": "Some of these results are doubtful; see the notes after them.", "values": {"net_doping_per_cm3": [1e+18, 1e+19, 1e+20, 1e+21], "seebeck_coefficient_microvolt_per_K": {"300 K": [-673, -475, -280, -112], "600 K": [-767, -569, -372, -186], "900 K": [-824, -626, -428, -237]}, "seebeck_coefficient_with_scattering_by_density_of_states_microvolt_per_K": {"300 K": [-618, -420, -228, -71], "600 K": [-707, -509, -312, -128], "900 K": [-758, -560, -362, -171]}, "seebeck_coefficient_by_axis_microvolt_per_K": {"a": {"300 K": [-672, -474, -279, -111], "600 K": [-765, -567, -370, -183], "900 K": [-820, -622, -425, -233]}, "c": {"300 K": [-674, -476, -281, -114], "600 K": [-772, -574, -377, -192], "900 K": [-831, -633, -436, -244]}}, "conductivity_over_relaxation_time_1e18_per_ohm_m_s": {"300 K": [0.022, 0.22, 2.2, 21], "600 K": [0.02, 0.2, 2.0, 19], "900 K": [0.017, 0.17, 1.7, 16]}, "conductivity_over_relaxation_time_by_axis_1e18_per_ohm_m_s": {"a": {"300 K": [0.023, 0.23, 2.2, 21], "600 K": [0.02, 0.2, 2.0, 19], "900 K": [0.017, 0.17, 1.7, 16]}, "c": {"300 K": [0.022, 0.22, 2.2, 21], "600 K": [0.02, 0.2, 2.0, 19], "900 K": [0.018, 0.18, 1.8, 17]}}, "fermi_level_above_the_conduction_band_bottom_eV": {"300 K": [-0.14, -0.08, -0.02, 0.08], "600 K": [-0.33, -0.21, -0.09, 0.05], "900 K": [-0.56, -0.38, -0.2, 0.0]}, "conductivity_mass_in_electron_masses": {"300 K": [1.3, 1.3, 1.3, 1.4], "600 K": [1.4, 1.4, 1.4, 1.5], "900 K": [1.6, 1.6, 1.6, 1.7]}, "seebeck_mass_in_electron_masses": {"300 K": [4.0, 4.0, 4.0, 4.1], "600 K": [4.2, 4.2, 4.2, 4.3], "900 K": [4.3, 4.3, 4.3, 4.4]}, "highest_power_factor_over_relaxation_time_1e10_W_per_m_K2_s": {"300 K": 27, "600 K": 66, "900 K": 92}, "doping_at_that_power_factor_per_cm3": {"300 K": 7e+20, "600 K": 1e+21, "900 K": 1e+21}, "seebeck_coefficient_at_that_power_factor_microvolt_per_K": {"300 K": -136, "600 K": -186, "900 K": -237}, "gap_of_these_bands_eV": 4.04}, "structure": {"cell": {"a": 2.849, "c": 12.951}, "sites": [["Co", "3a", 0, 0, 0], ["O", "6c", 0, 0, 0.4074], ["H", "3b", 0, 0, 0.5]], "relaxed_in": "r²SCAN+U (U = 2.3 eV on Co)", "starting_structure": "a calculated one from the Materials Project"}, "ground_state": {"method": "r²SCAN+U", "program": "dft", "energy_above_hull_meV_per_atom": 8, "magnetic_order": "none"}, "notes_on_the_results": {"notes": ["The bands are r²SCAN's, corrected by a fit to HSE06's own levels at 76 k-points. Near the edges the fit misses a point that is left out of it by about 6 meV, on average.", "The bands have a gap of 4.04 eV, against a gap of 1.68 eV in r²SCAN with spin–orbit coupling.", "Within 0.3 eV of their bottom, the conduction bands have minima at a point near k = (0, 0.28, 0.97) (6 valleys). Here k is in the reciprocal axes of the conventional cell. Valleys with a barrier of under 15 meV between them count as one.", "The highest power factor is sought among the dopings of 10¹⁷ to 10²¹ per cm³ that give the coefficient the carriers' own sign, and leave the Fermi level within 0.5 eV of the gap. At 600 and 900 K it is still rising at one of those limits.", "The remaining notes are on the crystal's structure and ground state.", "The crystal lies 8 meV per atom above another structure of this formula, one from our own calculations in space group P2_1/m."]}, "run_times": {"this_property": ["r²SCAN single point, 2 runs (4 atoms): 3 s (320 k-points) and 6 s (1,323 k-points) on 4 vCPUs (AMD EPYC).", "r²SCAN single point with band energies, 3 runs (4 atoms, 320 k-points): from 4 s (bands at 47 k-points) to 6 s (bands at 215 k-points) on 4 vCPUs (AMD EPYC), summing to 14 s.", "r²SCAN+SOC single point with band energies, 4 runs (4 atoms, 320 k-points): from 8 s (bands at 28 k-points) to 17 s (bands at 200 k-points) on 4 vCPUs (AMD EPYC), summing to 45 s.", "Gaussian-process model of a hybrid's correction to the bands, 3 runs: 1 to 2 s each on 4 vCPUs (AMD EPYC), summing to 4 s.", "HSE06+SOC single point with band energies, 2 runs (4 atoms, 196 k-points, light settings): 17 s (bands at 20 k-points) and 21 s (bands at 28 k-points) on 16 vCPUs (AMD EPYC).", "BoltzTraP2, band interpolation and Boltzmann transport (4 atoms, 5 bands, 327 irreducible k-points): 13 s on 4 vCPUs (AMD EPYC).", "BoltzTraP2, band interpolation and search for valleys (4 atoms, 5 bands, 327 irreducible k-points): 5 s on 4 vCPUs (AMD EPYC).", "Together these used 16 vCPU-minutes."]}}